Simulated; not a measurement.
{"formula": "CaAgCu2Cl6", "space_group": "P-1", "property": "electric field gradients and quadrupole couplings", "method": {"name": "r²SCAN+U (U = 3 eV on Cu)", "program": "dft", "known_error": "In our tests on 74 crystals, none a known magnet or with a U, 83 quadrupole couplings lay typically 10% from the measured ones, but small ones can be far off, and in four salts with nearly degenerate d orbitals Fe's Mössbauer splittings were mostly 1.6 to 3 times too large."}, "notes": ["The gradients are for atoms at rest. Vzz is the tensor's principal value of largest size. A coupling is the size of eQVzz/h, for the isotope's tabulated quadrupole moment Q (Stone, IAEA, INDC(NDS)-0833, 2021). A site's number counts its element's sites in the structure's order.", "The gradients are those of the magnetic state, whose order, uneven filling of the orbitals or slight distortion can give a site a gradient or an asymmetry that the structure's symmetry forbids. Where it makes a site's atoms differ, the largest is given. An NQR line leaves out the hyperfine field of that order, which would split it.", "The remaining notes are on the crystal's structure and ground state.", "In our tests on five chlorides and bromides, the gap in r²SCAN with a U was up to 1.5 eV too narrow.", "r²SCAN+U can choose the wrong magnetic order, or give one to a crystal that really has none.", "Where Cu is beyond divalent, the gap and the moments can be false: r²SCAN with a U gave both to LaCuO₃, whose films are paramagnetic metals (Wang et al., arXiv:2504.07369, 2025)."], "caution": "Some of these results are doubtful; see the notes after them.", "values": {"sites": {"Ag": {"Vzz_1e21_V_per_m2": -4.37, "asymmetry": 0.57}, "Ca": {"Vzz_1e21_V_per_m2": 0.74, "asymmetry": 0.31, "isotope": "43Ca", "quadrupole_coupling_size_MHz": 0.725, "highest_NQR_line_MHz": 0.154}, "Cu1": {"Vzz_1e21_V_per_m2": -6.53, "asymmetry": 0.19, "Vzz_axis": "at 89° to its shortest bond (to Cl)", "isotope": "63Cu", "quadrupole_coupling_size_MHz": 34.7, "highest_NQR_line_MHz": 17.5}, "Cu2": {"Vzz_1e21_V_per_m2": -8.18, "asymmetry": 0.55, "Vzz_axis": "at 77° to its shortest bond (to Cl)", "isotope": "63Cu", "quadrupole_coupling_size_MHz": 43.5, "highest_NQR_line_MHz": 22.8}, "Cl1": {"Vzz_1e21_V_per_m2": -14.1, "asymmetry": 0.26, "isotope": "35Cl", "quadrupole_coupling_size_MHz": 27.8, "highest_NQR_line_MHz": 14.0}, "Cl2": {"Vzz_1e21_V_per_m2": 9.82, "asymmetry": 0.72, "isotope": "35Cl", "quadrupole_coupling_size_MHz": 19.4, "highest_NQR_line_MHz": 10.5}, "Cl3": {"Vzz_1e21_V_per_m2": 4.37, "asymmetry": 0.38, "isotope": "35Cl", "quadrupole_coupling_size_MHz": 8.63, "highest_NQR_line_MHz": 4.42}, "Cl4": {"Vzz_1e21_V_per_m2": 5.47, "asymmetry": 0.35, "isotope": "35Cl", "quadrupole_coupling_size_MHz": 10.8, "highest_NQR_line_MHz": 5.51}, "Cl5": {"Vzz_1e21_V_per_m2": -12.8, "asymmetry": 0.9, "isotope": "35Cl", "quadrupole_coupling_size_MHz": 25.2, "highest_NQR_line_MHz": 14.2}, "Cl6": {"Vzz_1e21_V_per_m2": -8.65, "asymmetry": 0.95, "isotope": "35Cl", "quadrupole_coupling_size_MHz": 17.1, "highest_NQR_line_MHz": 9.75}}}, "structure": {"cell": {"a": 6.711, "b": 8.422, "c": 8.66, "alpha": 85.95, "beta": 79.78, "gamma": 82.96}, "sites": [["Ag", "2i", 0.2432, 0.2126, 0.2748], ["Ca", "2i", 0.2535, 0.6028, 0.8999], ["Cu", "2i", 0.224, 0.108, 0.7519], ["Cu", "2i", 0.2983, 0.7406, 0.3964], ["Cl", "2i", 0.0897, 0.9337, 0.294], ["Cl", "2i", 0.113, 0.6424, 0.6215], ["Cl", "2i", 0.1354, 0.2981, 0.9619], ["Cl", "2i", 0.362, 0.544, 0.1976], ["Cl", "2i", 0.3893, 0.2491, 0.5507], ["Cl", "2i", 0.3952, 0.8924, 0.8626]], "relaxed_in": "r²SCAN+U (U = 3 eV on Cu)", "starting_structure": "a calculated one from the Alexandria database"}, "ground_state": {"method": "r²SCAN+U", "program": "dft", "energy_above_hull_meV_per_atom": 29, "magnetic_order": "antiferromagnetic", "kind_of_order_is_decided_in_this_method": false}, "notes_on_the_results": {"notes": ["By Löwdin's projections, Cu1's d orbitals hold 9.72 electrons, and dxy + dx²−y² − (dxz + dyz)/2 − dz² is −0.20, with z along the axis of Vzz; Cu2's d orbitals hold 9.64 electrons, and dxy + dx²−y² − (dxz + dyz)/2 − dz² is −0.28, with z along the axis of Vzz. These counts move charge from anions to cations, so they compare only between sites with like neighbours, and to about 0.03 electron. A positive imbalance makes Vzz more positive, but uneven p orbitals, which aren't counted, often outweigh it.", "Where the asymmetry is near 1, Vzz's sign and axis say little.", "The remaining notes are on the crystal's structure and ground state.", "The crystal's relaxation began in space group C2/c with 20 atoms in the primitive cell, and didn't keep that symmetry.", "The magnetic order is undecided, since the lowest states are too close to rank with confidence.", "The gap depends on the order: in r²SCAN+U and on the same k-points, another state, with a net moment of 1.0 μB per formula unit, has a gap that is 0.22 eV narrower.", "The electrons with a U may settle in several states, and this is the lowest that a search found in this cell."]}, "run_times": {"this_property": ["r²SCAN+U single point with electric field gradients (40 atoms, 48 k-points, spin-polarised): 4.8 min on 16 vCPUs (Intel Xeon).", "r²SCAN+U single point (40 atoms, 48 k-points, spin-polarised): 6.2 min on 16 vCPUs (Intel Xeon).", "Together these used 2.9 vCPU-hours."]}}